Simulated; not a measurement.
{"formula": "Sr2FeO3Br", "space_group": "P4/nmm", "property": "Bader charges", "method": {"name": "r²SCAN+U+rVV10 (U = 2.5 eV on Fe), with Bader's analysis of the density", "program": "our DFT code", "known_error": "In our tests on over 100 crystals, our DFT code's and VASP's mean charges of an element differed by 0.01 e in the median, and by about 0.3 e at most, in perchlorates, where our DFT code's match a calculation with all the electrons."}, "notes": ["A Bader charge is not an oxidation state: in a salt it's usually smaller, and in an alloy it also counts how the atoms share the space.", "Our own script averages the atoms' charges, and gives any maximum of the density on a bond between two like atoms of a non-metal or metalloid to those atoms.", "The remaining notes are on the crystal's structure and ground state.", "In our tests on oxides, the gap in r²SCAN with a U missed measured ones by 0.5 eV on average, and was about as often too wide as too narrow.", "r²SCAN+U+rVV10 can choose the wrong magnetic order, or give one to a crystal that really has none."], "values": {"mean_charges_e": {"Sr": 1.58, "Fe": 1.79, "O": -1.39, "Br": -0.78}, "mean_basin_volumes_Å3": {"Sr": 16.6, "Fe": 8.2, "O": 14.0, "Br": 33.6}}, "structure": {"origin_choice": 2, "cell": {"a": 3.929, "c": 15.15}, "sites": [["Sr", "2c", 0.25, 0.25, 0.0905], ["Sr", "2c", 0.25, 0.25, 0.3234], ["Fe", "2c", 0.25, 0.25, 0.8048], ["O", "2c", 0.25, 0.25, 0.9299], ["O", "4f", 0.75, 0.25, 0.2168], ["Br", "2c", 0.25, 0.25, 0.5848]], "relaxed_in": "r²SCAN+U+rVV10 (U = 2.5 eV on Fe)", "starting_structure": "a measured one from the Crystallography Open Database"}, "ground_state": {"method": "r²SCAN+U+rVV10", "program": "our DFT code", "energy_above_hull_meV_per_atom": 0, "magnetic_order": "antiferromagnetic"}, "run_times": {"this_property": ["Our DFT code, r²SCAN+U+rVV10 single point with Bader charges (28 atoms, 100 k-points, spin-polarised): 38 s on 16 vCPUs (AMD EPYC)."]}}